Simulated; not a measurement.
{"material": "amorphous Zr₆₀Ta₄₀", "family": "amorphous metals", "design": {"base": "Zr", "second": "Ta", "second_percent": 40, "third": null, "third_percent": 0, "fourth": null, "fourth_percent": 0}, "nominal_atomic_percent": {"Ta": 40.0, "Zr": 60.0}, "method": "One cell of this glass, which learned potentials quenched from the melt and DFT then relaxed. One cell's values scatter about the glass's. So fast a quench leaves more disorder than a real glass has, and the composition may really crystallise or unmix. VASP then calculated the cells in r²SCAN at one k-point, without spin. A cell counts as relaxed if no force is over 0.15 eV/Å. For the moduli, our DFT code relaxed the atoms of this cell further, to a tolerance of 0.01 eV/Å, in r²SCAN at one k-point, at VASP's volume and with spin treated as in VASP. Atoms moved by up to 0.71 Å, so the moduli are of a slightly different structure from the other values'. Our DFT code then relaxed the atoms again under each of six strains, at ±1%. A cell gives no moduli if an atom then moves by over 0.15 Å. One k-point is coarse for a metal, so a finer mesh could move the moduli either way. The moduli are Voigt's averages, an upper bound. Neighbours are counted within the mean of their solid-angle shells, and their means are over the atoms. The mean bond length averages each kind of bond's median. The formation energy is from the elements' crystals and molecules, whose runs had their own cutoff and k-meshes, with no correction.", "check_against_measurements": {"summary": "Against measurements on amorphous metals, this method's mean error, and its root-mean-square error in a change, were: density 3% high and 9% (31 cases); Young's modulus 9% low and 17% (58 cases, and 2 with no value). Over amorphous materials of all sorts, they were 1% high and 2% for 50 bond lengths, and 1% high and 13% for 53 coordination numbers. No formation energy or thermal conductivity was compared. Magnetisations were compared almost only for alloys rich in Fe, Co and Ni. The spins start parallel, so a dilute alloy can keep a moment here and really be no ferromagnet, as Co₄₅Y₅₅ did, with 0.12 T. Moduli for which DFT relaxed the atoms under strain, as here, weren't compared with measurements. In those that were, a learned potential proposed how the atoms shift, which relaxes them less fully, and so gives stiffer values. So this record's method is probably further below measured moduli, on average, than that comparison shows.", "properties": {"density": {"bar": "missed, with an error in a change of 9%, against a bar of 5.5% and 80% for predicting no change", "least_change_taken_as_resolved": "10%"}, "Young's modulus": {"bar": "unchecked", "least_change_taken_as_resolved": "22%"}}}, "atoms_in_the_cell": {"Ta": 40, "Zr": 60}, "density_g_per_cm3": 9.915, "youngs_modulus_gpa": 71.422, "mean_coordination": 12.5, "mean_bond_length_angstrom": 3.121, "formation_energy_ev_per_atom": 0.156, "bulk_modulus_gpa": 114.356, "shear_modulus_gpa": 25.583, "failures": [], "structure_from_the_learned_potential": {"cubic_cell_side_angstrom": 12.899, "positions_angstrom": {"Ta": [[7.427, 11.636, 2.228], [7.718, 3.62, 8.809], [10.743, 7.29, 12.338], [0.92, 9.52, 5.748], [5.893, 1.541, 9.668], [12.831, 10.574, 8.912], [5.064, 2.082, 12.337], [6.077, 7.3, 11.431], [10.806, 7.892, 5.786], [12.665, 2.057, 5.844], [10.953, 4.383, 12.189], [8.033, 7.317, 0.565], [10.996, 12.81, 5.081], [2.52, 8.783, 3.23], [0.756, 8.225, 10.472], [7.349, 4.611, 6.291], [4.885, 10.454, 2.72], [8.914, 12.2, 6.933], [1.385, 10.875, 11.244], [4.853, 9.409, 10.282], [5.445, 9.1, 7.452], [7.937, 7.538, 5.558], [6.813, 0.016, 11.847], [0.739, 12.204, 6.1], [9.736, 9.618, 0.981], [0.449, 3.045, 11.182], [11.486, 9.941, 11.477], [2.954, 7.866, 6.054], [10.036, 11.058, 9.29], [11.533, 0.241, 7.877], [7.395, 8.973, 2.789], [3.128, 2.274, 10.284], [5.096, 6.18, 6.279], [1.863, 6.43, 1.754], [8.605, 9.335, 7.423], [9.312, 10.334, 4.573], [2.215, 4.909, 9.965], [12.141, 4.799, 6.429], [11.244, 10.446, 6.695], [8.323, 0.314, 4.415]], "Zr": [[2.17, 4.93, 6.613], [6.921, 6.807, 8.567], [4.614, 12.374, 7.756], [6.997, 11.298, 9.227], [12.113, 0.101, 10.734], [2.968, 4.04, 0.056], [4.752, 12.732, 1.091], [3.187, 9.98, 0.335], [12.131, 10.146, 3.621], [9.659, 5.748, 7.657], [7.777, 3.054, 4.001], [3.688, 7.01, 8.825], [0.395, 6.971, 4.365], [6.255, 5.01, 0.288], [8.66, 5.738, 10.87], [2.876, 1.876, 2.74], [8.518, 8.931, 10.9], [4.955, 7.583, 1.477], [11.826, 5.801, 1.922], [6.712, 1.498, 6.772], [4.692, 3.442, 4.999], [3.52, 10.894, 5.483], [0.734, 2.807, 8.338], [5.233, 8.34, 4.496], [3.194, 7.157, 11.877], [4.557, 3.611, 7.939], [8.874, 0.855, 9.483], [0.88, 4.002, 3.901], [5.231, 4.566, 10.532], [12.196, 5.486, 9.611], [2.634, 9.907, 8.421], [1.721, 0.02, 8.935], [9.326, 11.907, 12.213], [8.038, 2.813, 11.633], [2.747, 1.503, 6.005], [9.697, 2.5, 6.557], [3.577, 5.752, 3.659], [2.113, 11.616, 2.863], [9.956, 5.202, 4.603], [9.946, 7.717, 2.994], [0.169, 3.106, 1.144], [5.309, 0.47, 4.04], [10.708, 3.003, 9.551], [10.73, 1.661, 12.892], [12.579, 11.711, 0.685], [4.162, 12.229, 10.877], [1.961, 0.749, 12.638], [6.892, 5.924, 3.405], [10.763, 2.519, 3.385], [10.216, 12.381, 2.312], [9.058, 4.495, 1.442], [7.771, 1.408, 1.42], [0.194, 0.754, 3.224], [0.518, 5.834, 12.298], [5.349, 3.205, 2.184], [10.86, 8.211, 9.116], [0.242, 8.67, 0.84], [6.625, 10.939, 5.464], [0.478, 7.414, 7.626], [6.435, 10.022, 12.865]]}}, "structure_relaxed_by_dft": {"cubic_cell_side_angstrom": 12.864, "positions_angstrom": {"Ta": [[7.388, 11.51, 2.369], [7.612, 3.677, 8.689], [10.837, 7.257, 12.346], [0.88, 9.414, 5.775], [5.79, 1.488, 9.557], [12.823, 10.717, 8.953], [4.939, 1.99, 12.231], [6.1, 7.392, 11.493], [10.8, 7.927, 5.721], [12.727, 2.048, 5.836], [10.856, 4.383, 12.205], [8.159, 7.277, 0.584], [11.029, 12.78, 5.093], [2.553, 8.7, 3.228], [0.744, 8.166, 10.594], [7.364, 4.573, 6.202], [4.83, 10.393, 2.69], [8.917, 12.191, 6.946], [1.368, 10.848, 11.343], [4.876, 9.389, 10.208], [5.425, 9.117, 7.447], [7.886, 7.631, 5.602], [6.855, 12.837, 11.699], [0.79, 12.125, 6.233], [9.878, 9.618, 1.07], [0.436, 3.13, 11.069], [11.535, 9.938, 11.488], [2.924, 7.798, 6.037], [10.0, 11.084, 9.325], [11.522, 0.318, 7.923], [7.476, 8.866, 2.89], [3.072, 2.393, 10.183], [5.137, 6.141, 6.354], [1.906, 6.323, 1.829], [8.613, 9.357, 7.438], [9.351, 10.344, 4.544], [2.028, 5.114, 10.027], [12.07, 4.738, 6.082], [11.241, 10.448, 6.721], [8.332, 0.276, 4.459]], "Zr": [[2.188, 4.855, 6.537], [6.852, 6.85, 8.596], [4.475, 12.334, 7.737], [6.967, 11.287, 9.157], [12.095, 0.184, 10.826], [2.911, 3.998, 0.008], [4.791, 12.575, 0.966], [3.336, 9.797, 0.257], [12.195, 10.221, 3.628], [9.662, 5.805, 7.566], [7.769, 2.919, 4.048], [3.611, 6.979, 8.743], [0.432, 6.899, 4.349], [6.144, 5.095, 0.26], [8.607, 5.715, 10.812], [2.957, 1.881, 2.468], [8.596, 8.857, 10.869], [5.014, 7.522, 1.588], [11.73, 5.52, 2.058], [6.722, 1.407, 6.738], [4.78, 3.403, 4.964], [3.426, 10.893, 5.383], [0.472, 3.116, 8.294], [5.234, 8.313, 4.547], [3.22, 7.111, 11.859], [4.588, 3.575, 7.855], [8.906, 0.91, 9.539], [0.983, 3.887, 3.736], [5.11, 4.575, 10.514], [11.933, 5.67, 9.823], [2.557, 9.866, 8.415], [1.655, 0.258, 8.872], [9.326, 11.793, 12.223], [7.757, 2.88, 11.542], [2.772, 1.519, 5.947], [9.756, 2.479, 6.534], [3.678, 5.67, 3.707], [2.121, 11.488, 2.501], [9.748, 5.268, 4.528], [10.137, 7.761, 2.963], [0.121, 2.769, 1.035], [5.328, 0.468, 3.905], [10.516, 3.086, 9.547], [10.326, 1.735, 12.777], [12.415, 11.788, 0.715], [4.136, 12.183, 10.777], [2.07, 0.754, 12.541], [6.884, 5.875, 3.461], [10.835, 2.537, 3.435], [10.187, 12.461, 2.297], [8.863, 4.365, 1.425], [7.611, 1.287, 1.409], [0.364, 0.614, 3.389], [0.496, 5.768, 12.484], [5.438, 3.186, 2.094], [10.916, 8.318, 8.979], [0.286, 8.671, 0.927], [6.605, 10.897, 5.471], [0.438, 7.181, 7.597], [6.492, 9.985, 12.842]]}}, "run_times": ["tight r²SCAN relaxation in our DFT code, 6 runs (100 atoms): 70 to 132 s each on 16 vCPUs (AMD EPYC, Intel Xeon).", "r²SCAN relaxations in our DFT code at a strain of each sign, 33 runs (100 atoms): 83 to 384 s each on 16 vCPUs (AMD EPYC, Intel Xeon)."]}